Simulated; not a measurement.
{"formula": "PbSnTe2", "space_group": "R3m", "property": "point defect", "of": {"defect": "Tl on Pb's site"}, "method": {"name": "HSE06 supercell at one k-point, with the atoms held where r²SCAN+rVV10 left them after a search in PBEsol, and corrected for its size", "program": "VASP 6.6.1, with our DFT code for the band gap and the permittivities, our DFT code for the step to the valence-band top, and pydefect 0.10.1 for the correction", "known_error": "Only two deep acceptors' levels were checked, which were 0.06 and 0.13 eV deeper than measured. Any check of this hybrid's levels against measurement, here or in the notes, used r²SCAN's step from the supercell's highest filled level to the valence-band top. None was repeated with the hybrid's own step, which is used here. That step is calculated in our DFT code, and is taken to be the same in VASP."}, "notes": ["Charges from +1 to −1 were calculated, in a supercell of 48 atoms whose images lie 12.2 Å apart. There, at one mean-value k-point, away from Γ, VASP relaxed eight defect structures with PBEsol, and then, with r²SCAN+rVV10, the best at each charge that the defect held. A relaxation stops, often at its first step in the second functional, once it is predicted to gain under 4 meV more in the first or 8 meV in the second, and that gain is counted. One that runs out of steps may have up to 50 meV left. The size correction (after Kumagai and Oba) uses a static permittivity of 37 to 45 by axis.", "Spin–orbit coupling is left out, and could move a level in the 6p shell of Tl by half an eV or more, though hardly one in its 6s shell.", "Only the nearest neighbours are listed, so longer bonds may be left out.", "The remaining notes are on the crystal's structure and ground state.", "Without spin–orbit coupling, the gap in r²SCAN+rVV10 of a compound of Pb, Bi or Po can be far wider than the real one, as it is in PbTe and Bi₂Te₃.", "With spin–orbit coupling a gap in r²SCAN+rVV10 is usually too narrow, so it needn't be nearer the real one than the gap without."], "caution": "Some of these results are doubtful; see the notes after them.", "values": {"host_band_gap_eV": 0.53, "stable_charges": [0, -1], "further_charges_may_be_stable": true, "transition_levels": [{"charges": "0/-1", "above_valence_band_eV": null, "below_conduction_band_eV": null}]}, "structure": {"cell": {"a": 4.42, "c": 24.235}, "sites": [["Pb", "3a", 0, 0, 0], ["Sn", "3a", 0, 0, 0.172], ["Te", "3a", 0, 0, 0.5937], ["Te", "3a", 0, 0, 0.7713]], "relaxed_in": "r²SCAN+rVV10", "starting_structure": "a calculated one from the Alexandria database"}, "ground_state": {"method": "r²SCAN+rVV10", "program": "our DFT code", "energy_above_hull_meV_per_atom": 58, "magnetic_order": "none"}, "notes_on_the_results": {"notes": ["VASP then ran HSE06 on two of the defect's structures and on the perfect cell, with the atoms held. Those are the states that were stable in r²SCAN or might become so, and the hybrid hasn't tested any other charge. The valence-band top is the perfect cell's highest level, moved by HSE06's own step from its k-point to the true top, and the gap of 0.5 eV is HSE06's by our DFT code. Spin–orbit coupling is left out, and may narrow that gap by up to about 1 eV. The step from the perfect cell's highest filled level to the valence-band top is 0.08 eV, by two HSE06 runs in our DFT code on r²SCAN+rVV10's structures: the perfect supercell at its one k-point, and the crystal's own cell on a k-mesh. Having only one k-point shifts that level, usually downwards through the exact exchange, and counting the step from it cancels that error.", "As the Fermi level rises through the gap, the defect's charge goes from 0 to −1. (0/−1) isn't settled: at a charge of 0, not every starting structure settled in the search for a distortion that traps its hole. It isn't known whether the defect can turn positive.", "Counting from the valence-band top, the study from r²SCAN+rVV10's energies, in the same gap, has (0/−1) not settled.", "At a charge of −1, it has 6 Te at 3.25 to 3.59 Å, where Pb had 6 Te at 3.10 to 3.60 Å.", "In HSE06 some of the charge is in a band at a charge of 0, so that state is left out.", "These further numbers aren't settled. A state at a charge of 0 isn't counted, since some of the charge is in a band. If it is counted, then by HSE06's own states, at 0 and −1, (0/−1) lies 0.08 eV above the valence-band top. The energy of so spread a hole depends on the cell. At its one k-point, the perfect crystal's highest filled level lies 0.08 eV below the valence-band top, and the hole gains up to 0.08 eV by exchange with itself.", "The remaining notes are on the crystal's structure and ground state.", "Another structure of this formula, one from the Materials Project in space group R-3m, lies 53 meV per atom below the crystal."]}, "run_times": {"this_property": ["Our DFT code, r²SCAN single point, 2 runs (4 atoms): 5 s (75 k-points) and 8 s (338 k-points) on 4 vCPUs (AMD EPYC).", "Our DFT code, r²SCAN single point with band energies, 5 runs (4 atoms, 196 k-points): from 5 s (bands at 4 k-points) to 13 s (bands at 99 k-points) on 4 vCPUs (AMD EPYC), summing to 41 s.", "Our DFT code, HSE06 single point with band energies (4 atoms, 108 k-points, bands at 9 k-points): 86 s on 16 vCPUs (AMD EPYC).", "Our DFT code, r²SCAN DFPT Γ-point phonons, permittivity and Born charges with their ground state (4 atoms, 196 k-points, 784-point k-mesh for the density and further k-points of its own for the field's response): 44 s on 16 vCPUs (AMD EPYC).", "pydefect, finite-size charge corrections, 8 runs: 2 to 4 s each on 4 vCPUs, summing to 23 s.", "Our DFT code, HSE06 single point of the perfect supercell for the step to the valence-band top (48 atoms, 1 k-point): 64 s on 16 vCPUs (Intel Xeon).", "Our DFT code, HSE06 single point with band edges for the step to the valence-band top (4 atoms, 147 k-points): 66 s on 16 vCPUs (Intel Xeon).", "Its runs, timed or not, include those on the perfect crystal, and the semilocal search for the defect's structures."]}}